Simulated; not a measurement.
{"formula": "BiIn2Se4", "space_group": "P4/nnc", "property": "point defect", "of": {"defect": "Cl on Se's site"}, "method": {"name": "HSE06 supercell at one k-point, with the atoms held where r²SCAN+rVV10 left them after a search in PBEsol, and corrected for its size", "program": "VASP 6.6.1, with our DFT code for the band gap and the permittivities, and pydefect 0.10.1 for the correction"}, "notes": ["Charges from +1 to −1 were calculated, in a supercell of 56 atoms whose images lie 11.1 Å apart. There, at one mean-value k-point, away from Γ, VASP relaxed eleven defect structures with PBEsol, and then, with r²SCAN+rVV10, the best at each charge that the defect held. A relaxation stops, often at its first step in the second functional, once it is predicted to gain under 4 meV more in the first or 8 meV in the second, and that gain is counted. One that runs out of steps may have up to 50 meV left. The size correction (after Kumagai and Oba) uses a static permittivity of 10.6 to 19.8 by axis.", "Only the nearest neighbours are listed, so longer bonds may be left out.", "The remaining notes are on the crystal's structure and ground state.", "Without spin–orbit coupling, the gap in r²SCAN+rVV10 of a compound of Pb, Bi or Po can be far wider than the real one, as it is in PbTe and Bi₂Te₃.", "With spin–orbit coupling a gap in r²SCAN+rVV10 is usually too narrow, so it needn't be nearer the real one than the gap without."], "caution": "Some of these results are doubtful; see the notes after them.", "values": {"host_band_gap_eV": 2.29, "stable_charges": null, "transition_levels": [{"charges": "+1/-1", "above_valence_band_eV": null, "below_conduction_band_eV": null}]}, "structure": {"origin_choice": 2, "cell": {"a": 7.837, "c": 13.611}, "sites": [["Bi", "4e", 0.25, 0.25, 0.1322], ["In", "4c", 0.25, 0.75, 0.75], ["In", "4d", 0.25, 0.75, 0], ["Se", "16k", 0.064, 0.5789, 0.1257]], "relaxed_in": "r²SCAN+rVV10", "starting_structure": "a guess, made by putting other elements into another crystal's structure, and relaxing or resizing it with learned potentials"}, "ground_state": {"method": "r²SCAN+rVV10", "program": "our DFT code", "energy_above_hull_meV_per_atom": 0, "magnetic_order": "none"}, "notes_on_the_results": {"notes": ["VASP then ran HSE06 on four of the defect's structures and on the perfect cell, with the atoms held. Those are the states that were stable in r²SCAN or might become so, and the hybrid hasn't tested any other charge. The valence-band top is the perfect cell's highest level, moved by r²SCAN's step from its k-point to the true top, and the gap of 2.3 eV is HSE06's by our DFT code. These values leave out spin–orbit coupling, which narrows the ground state's gap by 0.46 eV.", "As the Fermi level rises through the gap, the defect's charge seems to go from +1 to −1. (+1/−1) isn't settled: at a charge of 0, the study in r²SCAN, with self-interaction taken out, traps its electron, and the hybrid binds it less than that study does, and by under 0.6 eV if at all, on a structure from that study. Whatever that state's energy, the charges +1 and −1 cross 1.79 eV above the valence-band top and 0.50 eV below the conduction-band bottom, so the donor level is at least that deep. The charge of −1 may not be stable at all, since the state at a charge of 0 may lie lower.", "Counting from the valence-band top, the study from r²SCAN+rVV10's energies, in the same gap, has (+1/−1) at 1.71 eV.", "At a charge of +1, it has 2 In at 2.62 Å and 1 Bi at 3.17 Å, where Se had 2 In at 2.61 Å and 1 Bi at 2.96 Å, and lies 0.3 Å off the site. At a charge of −1, it has 2 In at 2.53 to 3.03 Å and 1 Bi at 3.02 Å, where Se had 2 In at 2.61 Å and 1 Bi at 2.96 Å, and lies 0.9 Å off the site.", "These further numbers aren't settled. A state at a charge of 0 isn't counted, since a carrier is bound less than in r²SCAN with its self-interaction taken out. If it is counted, then by HSE06's own states, at +1, 0 and −1, the metastable (+1/0) lies 0.29 eV below the conduction-band bottom.", "The remaining notes are on the crystal's structure and ground state.", "The ground state's band edges weren't searched for again with spin–orbit coupling, so its gap with that may be too wide."], "on_the_method": {"known_error": "Twenty donors' levels were 0.13 eV from measured ones on average, but the eight deeper than 0.1 eV were 0.3 off and the worst 1.2."}}, "run_times": {"this_property": ["Our DFT code, r²SCAN single point (28 atoms, 18 k-points): 26 s on 4 vCPUs (AMD EPYC).", "Our DFT code, r²SCAN single point (28 atoms, 75 k-points): 13 s on 16 vCPUs (AMD EPYC).", "Our DFT code, r²SCAN single point with band energies, 3 runs (28 atoms, 18 k-points): from 14 s (bands at 16 k-points) to 36 s (bands at 17 k-points) on 16 vCPUs (AMD EPYC), summing to 68 s.", "Our DFT code, HSE06 single point with band energies (28 atoms, 18 k-points, bands at 2 k-points): 4.2 min on 32 vCPUs (AMD EPYC).", "Our DFT code, r²SCAN single point with band energies (28 atoms, 32 k-points, bands at 4 k-points): 14 s on 16 vCPUs (AMD EPYC).", "Our DFT code, r²SCAN DFPT Γ-point phonons, permittivity and Born charges with their ground state (28 atoms, 16 k-points, further k-points of its own for the field's response): 2.0 min on 16 vCPUs (AMD EPYC).", "pydefect, finite-size charge corrections, 24 runs: 2 to 4 s each on 4 vCPUs (AMD EPYC), summing to 62 s.", "Its runs, timed or not, include those on the perfect crystal, and the semilocal search for the defect's structures."]}}